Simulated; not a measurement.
{"reaction": "GeH3(SMe) → GeH2 + MeSH", "what": "Reductive elimination of H–SMe from (methanethiolato)germane, in the gas", "ligands": {"SMe": "methanethiolato"}, "about": "Each species is calculated as one uncharged molecule in vacuum, in its lowest form found, whatever its form in a real solid, liquid or vapour. Molecules are chosen to fill series, and some have never been made.", "series": ["Reductive elimination of H–SMe from MH3(SMe), in the gas", "Reductive elimination of H–X from GeH3X, in the gas"], "method": {"program": "The DFT code, in Gaussian basis sets, with all electrons and scalar relativity (X2C).", "structures": "Shapes, conformers and spins were searched with the learned potential OrbMol-v2. The lowest few of each spin were then relaxed in PBE0-D3(BJ), which also gave the harmonic vibrations. That used x2c-TZVPPall on C and H, and the energies' basis on other atoms.", "energies": "Single points on those structures, each with a search for lower electronic states, in x2c-TZVPPall (quadruple zeta from K on) with added diffuse functions, and with no counterpoise correction. Open shells are unrestricted, and so is a singlet where that lowers it. Each species has the spin that is lowest in ωB97M-V, which is the main method. ωB97M(2) is a double hybrid.", "CCSD(T)": "On restricted Hartree–Fock orbitals, in x2c-TZVPPall, plus MP2's change on going to x2c-QZVPPall with added diffuse functions. Hf to Hg instead have cc-pwCVTZ-PP and cc-pwCVQZ-PP, with core potentials. The valence is correlated, with any shells just under it, and the rest is frozen. It isn't extrapolated to a complete basis.", "thermal_terms": "An ideal gas at 1 bar, of rigid rotors with PBE0-D3(BJ)'s unscaled harmonic vibrations. The entropy of modes under about 100 cm⁻¹ is damped by Grimme's formula. Only one conformer counts, so entropies and free energies of floppy molecules are rough. All the methods share these terms, and the spin–orbit shift.", "charges_and_bond_orders": "Intrinsic charges and spin populations come from the DFT code's own form of intrinsic atomic orbitals, and bond orders are Wiberg–Mayer indices in similar orbitals.", "spin_orbit_coupling": "Only degenerate radicals' first-order lowering is counted, from their PBE0 orbitals, or for a free atom from the DFT code's built-in PBE atom."}, "check_against_measurements": "This reaction counts as unchecked, as the check had too few cases like it. On 16 measured enthalpies of reductive elimination (of H2, CH4, SiH4 or a halogen, mostly from groups 13 and 14), ωB97M-V is off by a mean of 11 kJ/mol (3.7%), and passes the marks that were set beforehand.", "check_of_the_search": "Of 139 random reactions that were searched again, with 2.5 times the effort and other random starts, 0 of 263 species and 2 of 32 saddles came out over 4 kJ/mol lower. The largest fall in a barrier was 41 kJ/mol (13%). The reaction enthalpies moved by a mean of 0.1 kJ/mol (0.04%). That leaves out 1 whose repeat hadn't ended.", "products_less_reactants": {"enthalpy_at_298_K_kJ_per_mol": {"ωB97M-V": 180.1, "PBE0-D3(BJ)": 197.9, "r²SCAN-D4": 204.8, "ωB97M(2)": 191.7, "CCSD(T)": 186.3}, "agreement": "The 5 values agree on its sign. They span 25 kJ/mol, or 14% of ωB97M-V's.", "its_parts_kJ_per_mol": {"ωB97M-V electronic energy": 189.8, "spin–orbit shift": 0.0, "PBE0-D3(BJ) zero-point energy": -13.8, "heating to 298 K": 4.1}, "PBE0-D3(BJ)_entropy_at_298_K_J_per_mol_K": 150, "ωB97M-V_Gibbs_energy_at_1_bar_kJ_per_mol": {"298 K": 135, "500 K": 104, "700 K": 74}, "D3(BJ)_dispersion's_part_of_PBE0's_value_kJ_per_mol": 7.2}, "barrier": {"path": "One step, in the reactant's spin, in which a hydrogen moves from the centre to the ligand, which leaves. No other mechanism was searched, and one may be faster.", "search": "It's the lowest found in 16 tries with the learned potential OrbMol-v2, refined in PBE0-D3(BJ). It was followed downhill to both sides in PBE0-D3(BJ) too.", "check_against_measurements": "This reaction counts as unchecked, as the check had too few cases like it. A check on 9 measured activation energies (of β-hydride elimination from alkyls of B, Al and Ga, and of the decay of SiH4, Si2H6 and GeH4) missed its marks, as only 5 gave a saddle in PBE0. With ωB97M-V added for such saddles, 9 of the same cases give one, and ωB97M-V is off by a mean of 10 kJ/mol (6.3%), and most on Si2H6, whose saddle lies under its products. Its changes between like molecules are 83% off, and too few are clear for a verdict.", "from_the_separate_reactants_to_the_saddle_without_tunnelling": {"enthalpy_at_298_K_kJ_per_mol": {"ωB97M-V": 201.9, "PBE0-D3(BJ)": 185.6, "r²SCAN-D4": 176.6, "ωB97M(2)": 206.3, "CCSD(T)": 195.1}, "agreement": "The 5 values agree on its sign. They span 30 kJ/mol, or 15% of ωB97M-V's.", "its_parts_kJ_per_mol": {"ωB97M-V electronic energy": 210.5, "spin–orbit shift": 0.0, "PBE0-D3(BJ) zero-point energy": -8.2, "heating to 298 K": -0.4}, "PBE0-D3(BJ)_entropy_at_298_K_J_per_mol_K": 3, "ωB97M-V_Gibbs_energy_at_1_bar_kJ_per_mol": {"298 K": 201, "500 K": 200, "700 K": 199}, "D3(BJ)_dispersion's_part_of_PBE0's_value_kJ_per_mol": -0.4}, "saddle_in_PBE0-D3(BJ)": {"imaginary_wavenumber_cm⁻¹": 1002, "breaking": [{"bond": "Ge–H", "length_Å": 1.63, "order": 0.64}, {"bond": "Ge–S", "length_Å": 2.475, "order": 0.87}], "forming": [{"bond": "S–H", "length_Å": 1.719, "order": 0.33}], "moving_hydrogen's_intrinsic_charge_e": 0.08, "centre's_intrinsic_charge_e": 0.16, "atoms_Å": "Ge 0.000 0.000 0.000; H 1.405 -0.365 -0.515; H -0.962 0.670 -1.132; H -0.447 -1.125 0.956; C -2.803 -1.029 -1.096; S -1.248 -0.796 -1.984; H -2.947 -0.228 -0.366; H -3.622 -1.002 -1.813; H -2.796 -1.985 -0.575"}}, "rates": {"method": "Transition-state theory for this one path, with no tunnelling or recrossing. It's capped where the step or its reverse would outrun the collisions of hard spheres 5 Å across. It's the forward rate alone, in the high-pressure limit, so a small molecule at a reactor's pressure can be far slower, and a surface far faster. The rates aren't checked against measurements, and an error of 10 kJ/mol changes one 8-fold at 300 °C. The methods share their entropies, whose error can be tenfold too, and isn't in the spread.", "200 °C": {"log10_of_the_rate_per_s": {"ωB97M-V": -9.1, "PBE0-D3(BJ)": -7.3, "r²SCAN-D4": -6.3, "ωB97M(2)": -9.6, "CCSD(T)": -8.4}, "spread_across_methods_in_powers_of_ten": 3.3, "in_ωB97M-V": {"set_by": "the saddle", "ΔH_kJ_per_mol": 201, "log10_of_the_prefactor_of_exp(−ΔH/RT)_per_s": 13.1}}, "300 °C": {"log10_of_the_rate_per_s": {"ωB97M-V": -5.1, "PBE0-D3(BJ)": -3.6, "r²SCAN-D4": -2.8, "ωB97M(2)": -5.5, "CCSD(T)": -4.5}, "spread_across_methods_in_powers_of_ten": 2.7, "in_ωB97M-V": {"set_by": "the saddle", "ΔH_kJ_per_mol": 201, "log10_of_the_prefactor_of_exp(−ΔH/RT)_per_s": 13.2}}, "400 °C": {"log10_of_the_rate_per_s": {"ωB97M-V": -2.3, "PBE0-D3(BJ)": -1.1, "r²SCAN-D4": -0.4, "ωB97M(2)": -2.7, "CCSD(T)": -1.8}, "spread_across_methods_in_powers_of_ten": 2.3, "in_ωB97M-V": {"set_by": "the saddle", "ΔH_kJ_per_mol": 200, "log10_of_the_prefactor_of_exp(−ΔH/RT)_per_s": 13.2}}}, "species": [{"species": "GeH3(SMe)", "name": "(methanethiolato)germane", "formula": "CH6GeS", "spin": "singlet", "starts_relaxed": {"by the learned potential": 16, "by DFT, until clearly higher": 1}, "in_PBE0-D3(BJ)": {"bonds_to_the_centre": [{"ligand": "H", "count": 3, "distances_Å": {"Ge–H": 1.524}, "bond_order": 0.97, "relaxed_force_constant_N_per_m": 274, "ligand's_intrinsic_charge_e": -0.07}, {"ligand": "SMe", "count": 1, "distances_Å": {"Ge–S": 2.209}, "bond_order": 0.99, "relaxed_force_constant_N_per_m": 224, "ligand's_intrinsic_charge_e": -0.18}], "angles_degrees": {"H–Ge–H": [109, 111], "H–Ge–S": [107, 110]}, "centre's_charge_e": {"intrinsic": 0.44, "Bader": 1.41}, "dipole_moment_D": 1.45, "highest_filled_level_eV": -6.76, "orbital_gap_eV": 6.42, "zero_point_energy_kJ_per_mol": 163.3, "entropy_at_298_K_J_per_mol_K": 323, "strongest_harmonic_infrared_bands_[cm⁻¹,km/mol]": [[564, 36], [825, 194], [888, 36], [2131, 211], [2174, 97]], "atoms_Å": "Ge 0.000 0.000 0.000; H 1.449 0.009 -0.471; H -0.488 1.420 0.300; H -0.158 -0.859 1.257; C -2.833 -0.782 -0.874; S -1.194 -0.862 -1.646; H -3.114 0.246 -0.648; H -3.540 -1.189 -1.596; H -2.873 -1.386 0.033"}}, {"species": "GeH2", "name": "germylene", "formula": "H2Ge", "spin": "singlet", "spins_tried": ["singlet", "triplet"], "starts_relaxed": {"by the learned potential": 18, "by DFT, until clearly higher": 6}, "in_PBE0-D3(BJ)": {"bonds_to_the_centre": [{"ligand": "H", "count": 2, "distances_Å": {"Ge–H": 1.589}, "bond_order": 0.99, "relaxed_force_constant_N_per_m": 214, "ligand's_intrinsic_charge_e": -0.1}], "angles_degrees": {"H–Ge–H": [91]}, "centre's_charge_e": {"intrinsic": 0.2, "Bader": 0.81}, "dipole_moment_D": 0.24, "highest_filled_level_eV": -6.96, "orbital_gap_eV": 3.93, "zero_point_energy_kJ_per_mol": 28.4, "entropy_at_298_K_J_per_mol_K": 220, "strongest_harmonic_infrared_bands_[cm⁻¹,km/mol]": [[932, 56], [1906, 318], [1917, 357]], "atoms_Å": "Ge 0.000 0.000 0.000; H 1.074 0.072 -1.170; H 0.936 -0.985 0.825"}}, {"species": "MeSH", "name": "methanethiol", "formula": "CH4S", "smiles": "CS", "spin": "singlet"}], "run_times": ["search over shapes, conformers and spins, with the learned potential OrbMol-v2, 3 runs (3 to 9 atoms): 16 to 37 s each on 4 vCPUs (AMD EPYC).", "PBE0-D3(BJ) relaxations and vibrations, in the DFT code, 3 runs (3 to 9 atoms): 24 to 77 s each on 4 vCPUs (AMD EPYC).", "single points in four functionals, with PBE0's charges and bond orders, in the DFT code, 4 runs (3 to 9 atoms): 13 to 50 s each on 4 vCPUs (AMD EPYC).", "CCSD(T) in a triple-zeta basis, and MP2 in a quadruple-zeta one, in the DFT code, 2 runs (9 atoms): 20 to 32 s each on 8 vCPUs (AMD EPYC).", "CCSD(T) in a triple-zeta basis, and MP2 in a quadruple-zeta one, in the DFT code, 2 runs (3 to 6 atoms): 5 to 13 s each on 4 vCPUs (AMD EPYC).", "search for the saddle point, with the learned potential OrbMol-v2 (9 atoms): 102 s on 4 vCPUs (AMD EPYC).", "PBE0-D3(BJ) saddle search and vibrations, in the DFT code (9 atoms): 134 s on 4 vCPUs (AMD EPYC)."]}